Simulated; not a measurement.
{"material": "Hf0.5Zr0.5O2 with Si on 6.25% of the cation sites, as a (111) film at +1% biaxial strain", "wanted": "its permittivity, stiffness and piezoelectric constants", "series": ["Hf0.5Zr0.5O2 with 2 Si on cation sites, in a cell of 32 formula units, as a (111) film: the strain changes", "Fluorite oxides with 2 Si on cation sites, in a cell of 32 formula units, as a (111) film at +1% strain: the host changes", "Hf0.5Zr0.5O2 with 2 X on cation sites, in a cell of 32 formula units, as a (111) film at +1% strain: the element X changes"], "method": "Plane-wave PAW DFT in our DFT code, at 0 K, in a neutral periodic cell of 32 formula units, Hf15Zr15Si2O64, with a smooth cutoff centred at 570 eV (510 in HSE06). Structures were searched with the learned potential PET-MAD, and relaxed on the forces of r²SCAN+rVV10. The cations are in one fixed quasi-random arrangement. The search for the tetragonal phase leans against forms in which Hf and Zr lose their eighth bond, so such a form can lie lower. The film is a bulk cell with no surfaces, whose plane is held at this strain from the same composition's stress-free polar phase (positive is tensile). It can stretch and shear out of that plane. The other phases are clamped to that plane, each in the lowest of the orientations that fit it best. One that wasn't found may last in an orientation that fits less well. Values in r²SCAN, PBEsol and LDA are each relaxed again in that functional, on its own lattice. Gaps are between the last filled and the first empty level on four k-points that include Γ, after a search for lower electronic states, and HSE06's are on the r²SCAN+rVV10 structures. Optical permittivities and Born charges are by perturbation theory, on k-points that our DFT code refines. The ions' harmonic response, the stiffness and the Berry phases are by finite differences on the k-point (¼, ¼, ¼).", "definitions": "Permittivities are relative and at fixed strain, stiffnesses are at fixed field, and piezoelectric constants are the proper ones. All are those of one domain, with no part from moving walls, hopping defects or a change of phase. Axes 1, 2 and 3 are x, y and z, which lie along or near each cell's a, b and c. In the polar phase a is the long axis, and c points along the polarisation as counted from the fluorite structure. The tetragonal phase has a cell like the fluorite's, and its fourfold axis is that of its largest shift, which is usually a. d33f is along the normal of the film, with the plane across it clamped. A mean is a third of the trace. Stiffnesses are the slopes of the stress in the strained state, and C13 is that of σ3. The effective polar frequency is that at which one vibration with all the Born charges' strength would give the ions' part of the permittivity. The shifts are means along axis 3, for a field or a strain along it, and linearity is tested only there. Coordinations are Hoppe's effective ones.", "known_errors": ["Mean errors of r²SCAN+rVV10 against measurements at room temperature, with marks that were set beforehand: monoclinic and polar fluorites' static permittivity, 17% on 4 values (mark 25%); bulk yttria-stabilised zirconia's static permittivity, 21% on 4 values (mark 20%) and 44% on 1 change with doping, which misses; doped tetragonal and cubic films' static permittivity, 41% on 6 values (mark 25%), which misses; yttria-stabilised zirconia's optical permittivity, 9% on 1 value (mark 10%).", "For HfO2 and its alloys alone, the sizes were off by these amounts: static permittivity −31 to +145% (8 values).", "For ZrO2 and its alloys alone, the sizes were off by these amounts: static permittivity −11 to +27% (6 values); optical permittivity +9% (1 value).", "Laboratories differ by up to about half on these permittivities. Stiffnesses, piezoelectric constants, strained films and uncompensated vacancies weren't checked against measurements.", "Against denser k-meshes, in one or two doped cells, the semilocal permittivities, stiffnesses and e33 moved by 0.2% at most, and the shears' e by under 2%, but the one k-point splits tetragonal HfO2's two equal principal values by up to 6%.", "In 16 polar cells VASP, along our DFT code's patterns of shifts, differed on average by 2.9% in the ions' part of ε33, 3.7% in e33 and 0.6% in C33.", "In 3 doped hafnias, the standard deviation between two or three quasi-random arrangements was 0 to 2% in the monoclinic phase's mean static permittivity, 1 to 5% in the polar one's, 18 to 39% in the tetragonal one's and 7 to 43% in e33.", "In 5 doped zirconias, the standard deviation between two or three quasi-random arrangements was 0 to 1% in the monoclinic phase's mean static permittivity, 1 to 10% in the polar one's, 2 to 7% in the tetragonal one's and 3 to 32% in e33."], "doubts": ["Some of these results are doubtful; see the notes after them."], "phases": {"polar orthorhombic (Pca2₁)": {"not_found": "It distorted past our own limits for counting it as that phase, or changed its variant. It ended 0.26 Å rms from the pure polar phase, with 3 atoms over 0.7 Å from its sites, and 27% of the way to the Pbcn phase."}, "tetragonal (P4₂/nmc)": {"orientation": "It has its fourfold axis at about 55° to the film's normal.", "mean_static_permittivity": {"r²SCAN+rVV10": 31.4, "r²SCAN": 32.3, "PBEsol": 32.8, "LDA": 31.0}, "static_permittivity_normal_to_the_film": {"r²SCAN+rVV10": 35.2, "r²SCAN": 38.2, "PBEsol": 36.4, "LDA": 29.9}, "static_permittivity's_principal_values": {"r²SCAN+rVV10": [22.1, 33.7, 38.3], "r²SCAN": [22.6, 33.7, 40.6], "PBEsol": [23.9, 35.2, 39.2], "LDA": [23.6, 32.5, 36.9]}, "mean_optical_permittivity": {"r²SCAN+rVV10": 4.78, "r²SCAN": 4.75, "PBEsol": 5.2, "LDA": 5.2}, "gap_eV": {"r²SCAN+rVV10": 4.68, "r²SCAN": 4.67, "PBEsol": 4.17, "LDA": 4.2, "HSE06": 5.85}, "lattice_constants_A": {"r²SCAN+rVV10": [5.204, 5.032, 5.112], "r²SCAN": [5.223, 5.041, 5.128], "PBEsol": [5.189, 5.026, 5.107], "LDA": [5.134, 4.99, 5.062]}, "share_of_Hf_and_Zr_with_eight_bonds_of_those_that_vacancies_allow": {"r²SCAN+rVV10": 0.37, "r²SCAN": 0.37, "PBEsol": 0.37, "LDA": 0.43}, "what_explains_them_in_r²SCAN+rVV10": {"angles_deg": [90.2, 91.4, 92.1], "volume_per_cation_site_A3": 33.43, "density_g_per_cm3": 7.956, "by_element": {"Si": {"coordination": 4.0, "bond_A": 1.668, "bader_charge_e": 3.31, "mean_born_charge_e": 3.8, "shift_against_O_pm_per_MV_per_cm": 0.53}, "Hf": {"coordination": 6.2, "bond_A": 2.109, "bader_charge_e": 2.73, "mean_born_charge_e": 5.23, "shift_against_O_pm_per_MV_per_cm": 1.46}, "Zr": {"coordination": 6.6, "bond_A": 2.145, "bader_charge_e": 2.7, "mean_born_charge_e": 5.33, "shift_against_O_pm_per_MV_per_cm": 1.4}, "O": {"coordination": 3.0, "bond_A": 2.067, "bader_charge_e": -1.38, "mean_born_charge_e": -2.59}}, "mean_stress_in_the_plane_GPa": 0.0, "anions'_mean_tetragonal_shift_along_a_b_c_A": [0.32, 0.01, 0.07], "effective_polar_frequency_per_cm": 253, "ions'_part_of_the_permittivity_33": {"linear": 32.4, "between fields of ±1 MV/cm": 32.6}}}, "monoclinic (P2₁/c)": {"orientation": "It has its long axis (when stress-free) at about 55° to the film's normal, its twofold axis at about 55° to the film's normal and the normal within its acute angle.", "mean_static_permittivity": {"r²SCAN+rVV10": 27.0, "r²SCAN": 26.4, "PBEsol": 27.0}, "static_permittivity_normal_to_the_film": {"r²SCAN+rVV10": 22.8, "r²SCAN": 22.8, "PBEsol": 22.7}, "static_permittivity's_principal_values": {"r²SCAN+rVV10": [17.8, 25.7, 37.4], "r²SCAN": [18.3, 25.9, 35.1], "PBEsol": [18.7, 25.6, 36.5]}, "mean_optical_permittivity": {"r²SCAN+rVV10": 4.64, "r²SCAN": 4.61, "PBEsol": 5.04}, "gap_eV": {"r²SCAN+rVV10": 4.51, "r²SCAN": 4.47, "PBEsol": 4.01, "HSE06": 5.67}, "lattice_constants_A": {"r²SCAN+rVV10": [5.037, 5.4, 5.196], "r²SCAN": [5.051, 5.428, 5.215], "PBEsol": [5.034, 5.402, 5.192]}, "no_value": {"LDA": "It relaxed to a structure nearer to the tetragonal phase. It ended 0.39 Å rms from the pure tetragonal phase, with 5 atoms over 0.7 Å from its sites, and 14% of the way to the polar phase."}, "what_explains_them_in_r²SCAN+rVV10": {"angles_deg": [85.4, 92.4, 89.8], "volume_per_cation_site_A3": 35.19, "density_g_per_cm3": 7.559, "by_element": {"Si": {"coordination": 4.8, "bond_A": 1.742, "bader_charge_e": 3.3, "mean_born_charge_e": 4.13, "shift_against_O_pm_per_MV_per_cm": 0.99}, "Hf": {"coordination": 6.0, "bond_A": 2.106, "bader_charge_e": 2.73, "mean_born_charge_e": 5.23, "shift_against_O_pm_per_MV_per_cm": 1.43}, "Zr": {"coordination": 6.1, "bond_A": 2.127, "bader_charge_e": 2.69, "mean_born_charge_e": 5.31, "shift_against_O_pm_per_MV_per_cm": 1.34}, "O": {"coordination": 2.9, "bond_A": 2.074, "bader_charge_e": -1.37, "mean_born_charge_e": -2.6}}, "mean_stress_in_the_plane_GPa": 5.1, "effective_polar_frequency_per_cm": 275, "ions'_part_of_the_permittivity_33": {"linear": 30.5, "between fields of ±1 MV/cm": 30.8}}}}, "changes": {"from": "Hf0.5Zr0.5O2 with Si on 6.25% of the cation sites, as a (111) film at 0% biaxial strain", "the tetragonal phase's static permittivity normal to the film, with its fourfold axis at about 55° to the film's normal": {"r²SCAN+rVV10": 0.0, "r²SCAN": 1.2, "PBEsol": 0.7, "LDA": -3.5, "methods_agree_on_the_sign": "no", "note": "In at least one method the other case's tetragonal cell is far from its pure phase."}}, "r²SCAN+rVV10_structure_of_the_tetragonal_phase": {"cell_A": [[10.408, -0.087, 0.035], [-0.286, 10.059, 0.035], [-0.286, -0.087, 10.22]], "fractional_positions": {"Si": "0.0046 0.9963 0.0129; 0.2505 0.5014 0.2356", "Hf": "0.0227 0.0089 0.5031; 0.9954 0.2477 0.7386; 0.0036 0.5195 0.4995; 0.9852 0.7748 0.2692; 0.2560 0.2549 0.5055; 0.2604 0.7394 0.4751; 0.4837 0.2603 0.2631; 0.4833 0.2603 0.7650; 0.5215 0.4955 0.0114; 0.5183 0.4923 0.5170; 0.5074 0.7400 0.2475; 0.7353 0.0086 0.7297; 0.7704 0.2385 0.9831; 0.7680 0.2401 0.4824; 0.7458 0.7608 0.9986", "Zr": "0.0100 0.2570 0.2428; 0.9950 0.5074 0.0147; 0.9950 0.7589 0.7704; 0.2570 0.9922 0.2342; 0.2491 0.9838 0.7478; 0.2434 0.2437 0.0048; 0.2306 0.4926 0.7439; 0.2675 0.7250 0.9812; 0.4977 0.0054 0.9887; 0.4901 0.0081 0.4917; 0.5101 0.7404 0.7456; 0.7360 0.0038 0.2370; 0.7574 0.4958 0.2592; 0.7617 0.4931 0.7566; 0.7414 0.7613 0.5016", "O": "0.1658 0.1487 0.1675; 0.0979 0.1655 0.4056; 0.1482 0.1304 0.6473; 0.0982 0.0892 0.9191; 0.0875 0.3506 0.0798; 0.1594 0.4071 0.3308; 0.1030 0.3734 0.5974; 0.1544 0.3332 0.8400; 0.1759 0.5966 0.1247; 0.0933 0.6537 0.3834; 0.1628 0.6267 0.6146; 0.1067 0.6045 0.8782; 0.0777 0.9000 0.1251; 0.1455 0.8943 0.3721; 0.0861 0.8804 0.6356; 0.1621 0.8452 0.8633; 0.4051 0.1380 0.1183; 0.3462 0.1191 0.3755; 0.3991 0.1433 0.6177; 0.3476 0.1215 0.8718; 0.3396 0.3962 0.1537; 0.4053 0.3617 0.4089; 0.3579 0.3888 0.6433; 0.3990 0.3685 0.9075; 0.4254 0.6482 0.0856; 0.3372 0.6121 0.3259; 0.4157 0.6498 0.5798; 0.3579 0.6223 0.8379; 0.3355 0.8883 0.0907; 0.3960 0.8642 0.3530; 0.3338 0.8952 0.5927; 0.4082 0.8744 0.8505; 0.6589 0.1170 0.0920; 0.5975 0.1241 0.3474; 0.6485 0.1202 0.5900; 0.5995 0.1235 0.8473; 0.5951 0.3841 0.1577; 0.6565 0.3806 0.4026; 0.6028 0.3824 0.6598; 0.6568 0.3782 0.9035; 0.6664 0.6243 0.1290; 0.5981 0.6215 0.3767; 0.6603 0.6238 0.6306; 0.6087 0.6250 0.8782; 0.5886 0.8742 0.1162; 0.6426 0.8757 0.3688; 0.5912 0.8778 0.6161; 0.6560 0.8801 0.8695; 0.9147 0.1015 0.0942; 0.8539 0.1376 0.3384; 0.8939 0.1105 0.6017; 0.8508 0.1368 0.8382; 0.8481 0.3616 0.1290; 0.9080 0.3829 0.3761; 0.8518 0.3558 0.6306; 0.9063 0.3804 0.8719; 0.9204 0.6109 0.1603; 0.8475 0.6306 0.3970; 0.9165 0.6030 0.6539; 0.8558 0.6339 0.8957; 0.8290 0.8482 0.1623; 0.8939 0.8838 0.4069; 0.8351 0.8499 0.6664; 0.9173 0.8863 0.9229"}}, "notes_on_the_results": {"doubts": ["In every method the tetragonal cell has distorted with the cell's own period, and only 37 to 43% of the Hf and Zr that could have eight bonds keep them. That can halve its permittivity.", "In every method the monoclinic cell lies 35 to 39% of the way from the pure phase to the tetragonal phase, so its permittivity can be far from an undistorted one's."]}, "run_times": ["one phase's search with PET-MAD, and its r²SCAN+rVV10 relaxations in our DFT code, 3 runs (96 atoms): 593 to 823 s each on 4 vCPUs (AMD EPYC).", "one phase's search with PET-MAD, and its r²SCAN+rVV10 relaxations in our DFT code, 3 runs (96 atoms): 344 to 672 s each on 8 vCPUs (AMD EPYC).", "one phase's r²SCAN+rVV10 relaxations in our DFT code as a clamped film, with starts and steps from PET-MAD, 3 runs (96 atoms): 215 to 1,187 s each on 8 vCPUs (Intel Xeon).", "r²SCAN+rVV10 relaxations and responses to fields and strains, for 2 phases, in our DFT code (96 atoms): 4,834 s on 16 vCPUs (Intel Xeon).", "the phases relaxed again in r²SCAN, in our DFT code, with steps from PET-MAD (96 atoms): 345 s on 8 vCPUs (Intel Xeon).", "r²SCAN relaxations and responses to fields and strains, for 2 phases, in our DFT code (96 atoms): 1,741 s on 16 vCPUs (Intel Xeon).", "the phases relaxed again in PBEsol, in our DFT code, with steps from PET-MAD (96 atoms): 121 s on 8 vCPUs (AMD EPYC).", "PBEsol relaxations and responses to fields and strains, for 2 phases, in our DFT code (96 atoms): 812 s on 16 vCPUs (AMD EPYC).", "the phases relaxed again in LDA, in our DFT code, with steps from PET-MAD (96 atoms): 353 s on 8 vCPUs (Intel Xeon).", "LDA relaxations and responses to fields and strains, for 1 phase, in our DFT code (96 atoms): 246 s on 16 vCPUs (AMD EPYC).", "HSE06 single points in our DFT code, with a search for lower electronic states (96 atoms): 950 s on 16 vCPUs (Intel Xeon)."]}